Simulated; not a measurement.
{"title": "Diffusion of Pt through Mo₂C, by Mo vacancies", "series": ["Guests in Mo₂C, on the Mo site", "Pt in conducting carbides, on a metal's site"], "method": "Plane-wave PAW DFT in our DFT code, in a neutral periodic cell of the ideal crystal, of fixed size, at 0 K, with no zero-point energy or spin–orbit coupling. The learned potential PET-OMat-S 1.0 proposed starting structures, and gives none of the values. r²SCAN relaxed them with quicker settings: a 2×2×2 k-mesh, a smearing of 0.2 eV, coarser grids, larger cores for a host's late metals, and plane waves that fade out around 390 eV. r²SCAN's energies are single points at those structures, on a 6×6×5 mesh (interpolated from a coarser one) with that cutoff at 570 eV and a search for lower electronic and magnetic states, and are extrapolated from a smearing of 0.1 eV to none. PBEsol, RPBE and optB86b-vdW gave single points on the coarse mesh, with spin only where r²SCAN has moments and with those structures stretched to each one's own lattice, and take r²SCAN's correction for the mesh.", "search": "The potential found 52 forms and tried 175 paths between them. r²SCAN then made 19 relaxations, screened the saddles that could matter by single points, and made 23 climbing-image elastic bands, from bent starts. No saddle's vibrations were calculated. The search allows one vacancy, within 5.6 Å of the guest, and at most one host atom on a wrong site, so it leaves out clusters of vacancies. This is diffusion through the perfect lattice, while in a real film grain boundaries are often much faster.", "definitions": "The migration barrier is the highest saddle of the lowest path found on which the guest can travel without end, over the defect's lowest form. The pair has to travel as a whole, so the vacancy must also get round the guest, or leave it and come back. A binding energy is positive where the two attract. The activation energies are the highest saddle over the lone guest on its site, with and without the cost of making the vacancy, and hold at low temperature while few guests are paired. But where a vacancy costs less than the binding energy, most guests on these sites are paired in equilibrium, so the one with equilibrium vacancies counts from the pair, and equals the migration barrier. Clusters aren't allowed for. A guest that prefers another sort of site has to pay that difference too. A removed host atom goes to a reservoir at either of two limits. Each is where the host meets that pure element (body-centred cubic Mo; diamond) or, if that comes first, where the other element's vacancies cost nothing. Each method has its own limits, which are named as in r²SCAN. These are outer bounds, which ignore antisites, the host's other compounds and any that the guest would form. A relaxation volume is by how much the defect would swell the crystal at a fixed shape (which the bulk modulus also assumes), and directions are on the conventional cell's three axes.", "known_errors": "Against measurements, the main method's activation energies with equilibrium vacancies, taken at a pure element's chemical potential or midway between the two and not at these records' narrower limits, were 51% off on average (2.25 eV, and at worst 101% too high, for Mo in MoSi₂) for 10 cases in TiC, ZrC, NbC, NiAl, MoSi₂, TiSi₂, CoSi₂ and TiN, and 9 were too high. That misses our mark for the values. The other functionals erred alike. The cell's size and the search's limits explain a part. The rest, which wasn't tested, is probably that real samples are off stoichiometry, and diffuse by clusters of defects or along boundaries. So diffusion in a real film may be many decades faster. The barrier wasn't checked apart from the other terms. In tests, a final mesh 1.6 times as dense moved 9 barriers by 0.01 eV on average (0.4% of their size, and 0.03 eV at most), and 21 vacancies' formation energies by 0.03 eV on average (1.4% of their size, and 0.13 eV at most). Cells of twice the size moved 14 barriers by 0.09 eV on average (3.0% of their size, and 0.39 eV at most), and 12 vacancies' formation energies by 0.07 eV on average (2.3% of their size, and 0.29 eV at most). VASP in our DFT code's place moved 7 barriers by 0.01 eV on average (0.3% of their size, and 0.02 eV at most), and 4 vacancies' formation energies by 0.01 eV on average (0.3% of their size, and 0.02 eV at most). The search can miss a lower path or form. Of 53 routes that a test searched again, twice as hard and with other potentials, 4 ended with a saddle or a resting form over 0.1 eV lower, and 2 with one that much higher, by up to 23% of the barrier. Binding energies are less sure in proportion. The denser mesh moved 7 of them by 0.03 eV on average (9% of their size, and 0.06 eV at most), and the larger cells moved 10 by 0.04 eV (10%, and 0.14 eV at most).", "host": {"name": "Mo₂C", "structure": "anti-α-PbO₂ type", "space_group": "Pbcn (60)", "r²SCAN lattice constants, Å": [4.725, 6.052, 5.209], "r²SCAN bulk modulus, GPa": 308, "supercell": "144 sites, at least 12.05 Å from their images", "formation energy, eV per atom": {"r²SCAN": -0.17, "PBEsol": -0.2, "RPBE": -0.18, "optB86b-vdW": -0.19}, "r²SCAN mean Bader charges, e": {"Mo": 0.8, "C": -1.61}, "r²SCAN chemical potentials, in eV from the pure elements'": {"Mo-rich": {"Mo": 0.0, "C": -0.51}, "C-rich": {"Mo": -0.25, "C": 0.0}}}, "values": {"migration barrier, eV": {"r²SCAN": 2.77, "PBEsol": 2.88, "RPBE": 2.72, "optB86b-vdW": 2.77}, "vacancy's formation energy, eV": {"against pure Mo": {"r²SCAN": 2.53, "PBEsol": 2.93, "RPBE": 2.46, "optB86b-vdW": 2.77}, "Mo-rich": {"r²SCAN": 2.53, "PBEsol": 2.93, "RPBE": 2.46, "optB86b-vdW": 2.77}, "C-rich": {"r²SCAN": 2.27, "PBEsol": 2.63, "RPBE": 2.19, "optB86b-vdW": 2.49}}, "activation energy with equilibrium vacancies, eV": {"Mo-rich": {"r²SCAN": 4.79, "PBEsol": 5.32, "RPBE": 4.72, "optB86b-vdW": 5.07}, "C-rich": {"r²SCAN": 4.54, "PBEsol": 5.02, "RPBE": 4.44, "optB86b-vdW": 4.79}}, "binding energy of the lowest pair, eV": {"r²SCAN": 0.5, "PBEsol": 0.49, "RPBE": 0.47, "optB86b-vdW": 0.47}, "activation energy at a fixed concentration of vacancies, eV": {"r²SCAN": 2.27, "PBEsol": 2.39, "RPBE": 2.26, "optB86b-vdW": 2.3}, "r²SCAN binding energy of a pair 5.58 Å apart, partly with the quicker settings, eV": -0.02, "the path's highest hop that moves the guest": {"in which": "the guest moves 2.96 Å", "its top over the lowest pair, eV": {"r²SCAN": 2.16, "PBEsol": 2.2, "RPBE": 2.02, "optB86b-vdW": 2.14}}, "directions": "That barrier is for travel along [0 0 1] or any equivalent. A vacancy that goes further than 5.6 Å from the guest wasn't tried, and might open more directions at that barrier.", "migration barrier within the (0 1 0) plane or any equivalent (an upper bound), eV": {"r²SCAN": 2.79, "PBEsol": 2.89, "RPBE": 2.76, "optB86b-vdW": 2.78}, "migration barrier in all three dimensions (an upper bound), eV": {"r²SCAN": 2.96, "PBEsol": 2.98, "RPBE": 2.96, "optB86b-vdW": 2.88}, "agreement": "r²SCAN, PBEsol, RPBE and optB86b-vdW put the migration barrier from 2.72 to 2.88 eV, a spread of 6% of r²SCAN's value."}, "rates": {"about": "Each is log₁₀ of a rate in s⁻¹, as ν exp(−E/kT) with that functional's energy. ν is 3.8 THz, the frequency in a sine-shaped well of the limiting hop's r²SCAN height, length and mass. That leaves out the entropy and the number of equivalent hops, which can add two or more decades, and an error of 0.1 eV is 0.75 decades at 400 °C.", "one pair's passages over the highest saddle": {"100 °C": {"r²SCAN": -24.9, "PBEsol": -26.4, "RPBE": -24.2, "optB86b-vdW": -24.9}, "400 °C": {"r²SCAN": -8.2, "PBEsol": -9.0, "RPBE": -7.8, "optB86b-vdW": -8.2}, "800 °C": {"r²SCAN": -0.4, "PBEsol": -1.0, "RPBE": -0.2, "optB86b-vdW": -0.4}}}, "the lowest form, in r²SCAN": {"form": "The guest is on a site of Mo, 0.06 Å from its centre. Empty site: Mo (2.9 Å from the guest).", "guest's nearest atoms' distances, Å": {"C": [2.08, 2.15, 2.15]}, "guest's Bader charge, e": -0.31, "guest's Bader volume, Å³": 18.7, "guest's moment, μB": 0.0, "relaxation volume, Å³": -4.3, "atoms around the guest (x y z from it, Å)": "C 1.19 -1.49 -0.84; C -1.24 1.54 -0.85; C -1.22 0.03 1.78; Mo 2.32 0.07 -1.73; Mo -0.02 1.50 -2.52; Mo 2.37 -1.50 0.88; Mo -2.40 -1.50 0.92; Mo -0.04 -1.53 -2.56; Mo -0.04 -2.98 0.03; Mo -2.42 1.51 0.88; Mo 0.01 1.50 2.64; Mo -2.49 0.10 -1.75; Mo -0.07 -1.50 2.65; Mo -0.06 3.05 0.09"}, "the highest saddle, in r²SCAN": {"on a hop in which": "an atom of Mo moves 2.9 Å", "that atom's nearest atoms' distances, Å": {"C": [2.06, 2.1], "Mo": [2.55, 2.59]}, "guest's nearest atoms' distances, Å": {"C": [2.11, 2.11, 2.21]}, "guest's Bader charge, e": -0.33, "guest's Bader volume, Å³": 18.2, "guest's moment, μB": 0.0, "relaxation volume, Å³": -1.9, "atoms around the guest (x y z from it, Å)": "C -1.36 -0.05 1.61; C 1.15 -1.48 -0.98; C -1.23 1.54 -1.01; Mo 2.38 -1.50 0.72; Mo -0.03 1.48 2.51; Mo -0.12 -1.48 2.52; Mo -2.30 1.63 0.77; Mo 2.39 1.59 0.77; Mo 2.31 0.04 -1.87; Mo 0.04 -3.01 -0.15; Mo -0.02 1.52 -2.67; Mo -0.05 3.09 -0.11; Mo -2.47 0.09 -1.87; Mo -0.05 -1.53 -2.70"}, "path": {"about": "Energies here are r²SCAN's with the quicker settings, over form A, which is the lowest with the final ones. These hops can be repeated without end, and each round advances the guest by 5.21 Å along [0 0 1] on average.", "forms": {"A": {"energy, eV": 0.0, "form": "The guest is on a site of Mo, 0.06 Å from its centre. Empty site: Mo (2.9 Å from the guest)."}, "B": {"energy, eV": 0.17, "form": "The guest is on a site of Mo, 0.1 Å from its centre. Empty site: Mo (4.2 Å from the guest)."}, "C": {"energy, eV": 0.37, "form": "The guest is on a site of Mo, 0.12 Å from its centre. Empty site: Mo (2.9 Å from the guest)."}, "D": {"energy, eV": 0.3, "form": "The guest is on a site of Mo, 0.08 Å from its centre. Empty site: Mo (2.9 Å from the guest)."}, "E": {"energy, eV": 0.47, "form": "The guest is on a site of Mo, 0.1 Å from its centre. Empty site: Mo (5.7 Å from the guest)."}, "F": {"energy, eV": 0.26, "form": "The guest is on a site of Mo, 0.11 Å from its centre. Empty site: Mo (4.1 Å from the guest)."}, "G": {"energy, eV": 0.34, "form": "The guest is on a site of Mo, 0.08 Å from its centre. Empty site: Mo (3.0 Å from the guest)."}, "H": {"energy, eV": 0.35, "form": "The guest is on a site of Mo, 0.11 Å from its centre. Empty site: Mo (2.9 Å from the guest)."}, "I": {"energy, eV": 0.46, "form": "The guest is on a site of Mo, 0.1 Å from its centre. Empty site: Mo (4.8 Å from the guest)."}, "J": {"energy, eV": 0.31, "form": "The guest is on a site of Mo, 0.07 Å from its centre. Empty site: Mo (3.0 Å from the guest)."}, "K": {"energy, eV": 0.24, "form": "The guest is on a site of Mo, 0.09 Å from its centre. Empty site: Mo (3.0 Å from the guest)."}, "L": {"energy, eV": 0.27, "form": "The guest is on a site of Mo, 0.19 Å from its centre. Empty site: Mo (2.7 Å from the guest)."}}, "hops": [{"from": "B", "to": "C", "in which": "an atom of Mo moves 2.82 Å", "top, eV": 2.59}, {"from": "C", "to": "D", "in which": "an atom of Mo moves 2.91 Å", "top, eV": 2.62}, {"from": "D", "to": "E", "in which": "an atom of Mo moves 2.81 Å", "top, eV": 2.69}, {"from": "E", "to": "F", "in which": "an atom of Mo moves 3.07 Å", "top, eV": 2.66}, {"from": "F", "to": "G", "in which": "an atom of Mo moves 2.9 Å", "top, eV": 2.5}, {"from": "G", "to": "H", "in which": "an atom of Mo moves 2.82 Å", "top, eV": 2.64}, {"from": "H", "to": "I", "in which": "an atom of Mo moves 2.9 Å", "top, eV": 2.73}, {"from": "I", "to": "J", "in which": "an atom of Mo moves 2.78 Å", "top, eV": 2.58}, {"from": "J", "to": "J", "in which": "the guest moves 2.96 Å", "top, eV": 2.16}, {"from": "J", "to": "I", "in which": "an atom of Mo moves 2.78 Å", "top, eV": 2.58}, {"from": "I", "to": "H", "in which": "an atom of Mo moves 2.9 Å", "top, eV": 2.73}, {"from": "H", "to": "G", "in which": "an atom of Mo moves 2.82 Å", "top, eV": 2.64}, {"from": "G", "to": "K", "in which": "the guest moves 2.93 Å", "top, eV": 1.67}, {"from": "K", "to": "L", "in which": "an atom of Mo moves 2.94 Å", "top, eV": 2.57}, {"from": "L", "to": "L", "in which": "the guest moves 2.55 Å", "top, eV": 1.05}, {"from": "L", "to": "K", "in which": "an atom of Mo moves 2.94 Å", "top, eV": 2.57}, {"from": "K", "to": "G", "in which": "the guest moves 2.93 Å", "top, eV": 1.67}, {"from": "G", "to": "F", "in which": "an atom of Mo moves 2.9 Å", "top, eV": 2.5}, {"from": "F", "to": "E", "in which": "an atom of Mo moves 3.07 Å", "top, eV": 2.66}, {"from": "E", "to": "D", "in which": "an atom of Mo moves 2.81 Å", "top, eV": 2.69}, {"from": "D", "to": "C", "in which": "an atom of Mo moves 2.91 Å", "top, eV": 2.62}, {"from": "C", "to": "B", "in which": "an atom of Mo moves 2.82 Å", "top, eV": 2.59}]}, "run_times": ["r²SCAN relaxation of the perfect supercell, in our DFT code (144 atoms): 133 s on 16 vCPUs (AMD EPYC).", "r²SCAN single points at the full cutoff, on the fine mesh with a search for lower electronic states, and on the coarse mesh, in our DFT code, 14 runs (143 to 144 atoms): 50 to 80 s each on one H100.", "single points in PBEsol, RPBE, optB86b-vdW, in our DFT code, 4 runs (143 to 144 atoms): 12 to 131 s each on one H100.", "relaxations of a reference crystal or molecule in each functional, in our DFT code, 8 runs (1 to 12 atoms): 9 to 58 s each on 8 vCPUs (AMD EPYC, Intel Xeon).", "a search for forms and paths with the learned potential PET-OMat-S 1.0, which only proposes structures (143 atoms): 987 s on 8 vCPUs (Intel Xeon).", "a stretch of the search for the lowest path, which is many r²SCAN relaxations and elastic bands, in our DFT code (143 atoms): 620 s on one H100.", "a search for single sites' forms with the learned potential PET-OMat-S 1.0, which only proposes structures, 2 runs (143 to 144 atoms): 80 to 343 s each on 4 vCPUs (AMD EPYC, Intel Xeon).", "r²SCAN relaxations of one site, in our DFT code, 2 runs (143 to 144 atoms): 184 to 1,645 s each on 8 vCPUs (AMD EPYC, Intel Xeon)."]}